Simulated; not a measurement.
{"formula": "Hf4NiGe4", "space_group": "C2/m", "property": "relaxed structure and formation energy", "method": {"name": "r²SCAN", "program": "dft", "known_error": "On alloys and other crystals with few anions or none in our tests, it missed measured formation enthalpies by 0.05 eV per atom and volumes by 1.5% on average. Its competing phases and elements may have used any of our builds. Put on one zero, their energies agreed within 0.13 meV per atom in nine of ten, but about one magnetic run in fifty ended in another state."}, "notes": ["A learned potential took the relaxation's first steps, and DFT finished it. No distortion of lower symmetry was looked for, except any that an order of spins or orbitals brings, so the crystal may be unstable against one.", "The values with spin–orbit coupling rest on a further run, with no atom moved. All the others leave it out.", "The hull is built from a list of measured and predicted phases of these elements, in the same method. Most of those were relaxed by a learned potential and then loosely by DFT, which in a few left the potential's cell as it was.", "In our tests the cohesive energies of 22 transition metals missed by 0.4 eV per atom on average, and a compound carries its elements' errors in proportion.", "The states at the Fermi level are averaged over about 0.1 eV.", "A label such as Hf1 counts that element's sites, in the structure's order.", "The formation energy is relative to hcp Hf, ferromagnetic fcc Ni and diamond Ge.", "Our list of phases has no other structure of this formula, so none was compared."], "values": {"formation_energy_eV_per_atom": -0.686, "energy_above_hull_meV_per_atom": 43, "cohesive_energy_eV_per_atom": 5.75, "band_gap_eV": 0.0, "states_at_fermi_level_per_eV_per_atom": 0.48, "unenhanced_sommerfeld_coefficient_mJ_per_K2_per_mol_of_atoms": 1.14, "density_g_per_cm3": 11.44, "volume_Å3_per_atom": 17.14, "magnetic_order": "none", "formation_energy_with_spin_orbit_eV_per_atom": -0.686, "band_gap_with_spin_orbit_eV": 0.0, "states_at_fermi_level_with_spin_orbit_per_eV_per_atom": 0.5, "dimensions_of_bonding": 3, "is_polar": false, "nearest_neighbours_Å": {"Ni–Ge": 2.36, "Ge–Ge": 2.58, "Hf–Ge": 2.66}, "neighbours": {"Hf1": "7 Ge at 2.66 to 2.95 Å, 1 Ni at 3.16 Å and 6 Hf at 3.38 to 3.50 Å", "Hf2": "6 Ge at 2.76 to 2.84 Å, 3 Ni (2 at 3.04 and 1 at 3.17 Å) and 7 Hf at 3.27 to 3.75 Å", "Ni": "4 Ge at 2.36 Å and 8 Hf (4 at 3.04, 2 at 3.16 and 2 at 3.17 Å) [icosahedron]", "Ge1": "2 Ge at 2.58 and 2.59 Å and 7 Hf (1 at 2.66, 4 at 2.76 and 2 at 2.95 Å)", "Ge2": "2 Ni at 2.36 Å, 1 Ge at 2.58 Å and 6 Hf at 2.77 to 2.84 Å"}, "shortest_distances_of_other_pairs_Å": {"Ni–Ni": 3.75}, "lowest_mixture_of_other_formulas": [{"formula": "Hf5Ge4", "space_group": "Pnma", "share_of_atoms": 0.5, "formation_energy_eV_per_atom": -0.763, "structure_is_from": "the Materials Project"}, {"formula": "HfNiGe", "space_group": "F-43m", "share_of_atoms": 0.333, "formation_energy_eV_per_atom": -0.802, "structure_is_by_analogy": true}, {"formula": "HfGe2", "space_group": "Cmcm", "share_of_atoms": 0.167, "formation_energy_eV_per_atom": -0.479, "structure_is_from": "the Materials Project"}], "energy_above_that_mixture_meV_per_atom": 43}, "structure": {"cell": {"a": 9.87, "b": 3.751, "c": 8.854, "beta": 109.73}, "sites": [["Hf", "4i", 0.1042, 0, 0.3787], ["Hf", "4i", 0.2482, 0, 0.8481], ["Ni", "2a", 0, 0, 0], ["Ge", "4i", 0.3758, 0, 0.3867], ["Ge", "4i", 0.4651, 0, 0.1448]], "relaxed_in": "r²SCAN", "before_relaxation": {"source": "a calculated one, made by putting other elements into a structure from the Materials Project or the Crystallography Open Database and relaxing it with the learned potential PET-OMat", "space_group": "C2/m", "cell": {"a": 9.902, "b": 3.788, "c": 8.857, "beta": 109.42}, "sites": [["Hf", "4i", 0.1017, 0, 0.3787], ["Hf", "4i", 0.2496, 0, 0.8478], ["Ni", "2a", 0, 0, 0], ["Ge", "4i", 0.3738, 0, 0.3872], ["Ge", "4i", 0.4638, 0, 0.1461]]}}, "notes_on_the_results": {"notes": ["No lower state came from starting with parallel or opposed spins."]}, "run_times": {"relaxation_and_ground_state": ["The learned potential PET-OMat, first guess at the structure, which DFT may not use (9 atoms): 10 s on 4 vCPUs (AMD EPYC).", "r²SCAN single point, 9 runs: from 7 s (9 atoms, 240 k-points, light settings) to 3.5 min (18 atoms, 120 k-points, spin-polarised, light settings) on 4 vCPUs, summing to 11 min.", "r²SCAN single point, 3 runs (spin-polarised, light settings): from 7 s (9 atoms, 240 k-points) to 20 s (18 atoms, 120 k-points) on 16 vCPUs (AMD EPYC), summing to 35 s.", "r²SCAN relaxation (9 atoms, 240 k-points, 6 steps): 39 s on 4 vCPUs (Intel Xeon 6975P-C).", "r²SCAN single point with band energies (9 atoms, 288 k-points, bands at 420 k-points): 54 s on 4 vCPUs (Intel Xeon 6975P-C).", "r²SCAN single point with density of states (9 atoms, 144 k-points, 1,152-point k-mesh for the density of states): 16 s on 4 vCPUs (AMD EPYC 9R45).", "r²SCAN+SOC single point with density of states (9 atoms, 144 k-points, 1,152-point k-mesh for the density of states): 5 s on one H100 GPU.", "Together these used 62 vCPU-minutes and 5 s of an H100."]}}